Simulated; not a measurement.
{"formula": "CsBaRhF6", "space_group": "F-43m", "property": "refractive index and optical absorption", "method": {"name": "r²SCAN by independent particles, moved to HSE06's gap, without excitons, local fields, phonons or spin–orbit coupling", "program": "dft", "known_error": "In our tests on 54 crystals with direct gaps over 1.2 eV, it missed the refractive index measured below the gap by 3% on average, while Abbe numbers were about a quarter too high, and absorption near the edge was often only half the measured."}, "notes": ["If this gap lies between the filled and the empty d levels of Rh, excitations within that shell can absorb light far below it.", "The onsets share the error of HSE06's gap. In our tests on 13 compounds of Ru, Rh or Os without moments, to which it gave under 2.3 eV, HSE06's gap was always wider than the measured one, by 0.35 eV on average.", "The remaining notes are on the crystal's structure and ground state.", "In our tests on compounds of Rh, Ir, Pd, Pt or Au with oxygen or a halogen, the gap in r²SCAN was typically 30 to 50% narrower than HSE06's, which may itself be too wide."], "caution": "Some of these results are doubtful; see the notes after them.", "values": {"refractive_index_at_long_wavelengths": 1.61, "electronic_permittivity": 2.6, "refractive_index_at_589_nm": 1.63, "abbe_number": 65, "onset_of_direct_absorption_at_1_per_μm_eV": 4.99, "onset_above_band_gap_eV": 0.35, "onset_of_direct_absorption_at_10_per_μm_eV": 7.85, "direct_absorption_at_589_nm_per_μm": 0, "efficiency_of_an_ideal_solar_cell_0.5_μm_thick_by_direct_absorption_percent": 0.0}, "structure": {"cell": {"a": 8.454}, "sites": [["Cs", "4a", 0, 0, 0], ["Ba", "4b", 0.5, 0.5, 0.5], ["Rh", "4c", 0.25, 0.25, 0.25], ["F", "24g", 0.0158, 0.25, 0.25]], "relaxed_in": "r²SCAN", "starting_structure": "a calculated one, made by putting other elements into a structure from the Materials Project or the Crystallography Open Database and relaxing it with the learned potential PET-OMat"}, "ground_state": {"method": "r²SCAN", "program": "dft", "energy_above_hull_meV_per_atom": 29, "magnetic_order": "none"}, "notes_on_the_results": {"notes": ["Every transition is moved up by 1.87 eV, which makes the least direct gap 4.64 eV, as in HSE06. That is also its band gap.", "The transition across r²SCAN's least direct gap, at X, is forbidden or nearly so: its Kane energy 2|p|²/m is under 0.01 eV. No transition at that point up to 3.0 eV higher has a mean Kane energy of 1 eV.", "Direct absorption that is under 1 per μm, but can still matter in a thick piece, begins at the least direct gap of 4.64 eV.", "Up to 12 eV, the mean ε₂, smoothed by 0.1 eV, has peaks of 3.8 at 8.4 eV, 6.0 at 9.0 eV and 2.9 at 11.7 eV.", "Spin–orbit coupling, which is left out, narrows the band gap by 0.10 eV, and may move the onsets by as much."]}, "run_times": {"this_property": ["HSE06 single point (9 atoms, 4×4×4 k-mesh): 19 s on 16 vCPUs (Intel Xeon).", "r²SCAN single point with independent-particle optics (9 atoms, 5×5×5 k-mesh, 81 bands, k·p interpolation between the k-points): 30 s on 4 vCPUs (Intel Xeon).", "r²SCAN single point with independent-particle optics (9 atoms, 5×5×5 k-mesh, 1 k-point for the optics, 26 empty bands): 11 s on 4 vCPUs (Intel Xeon).", "Together these used 7.8 vCPU-minutes."]}}